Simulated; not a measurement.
{"formula": "La4PtN2", "space_group": "Cmcm", "property": "magnetic ground state among collinear orders", "method": {"name": "r²SCAN", "program": "dft", "known_error": "On metals with no moment on V to Ni or in an f shell in our tests, it told rightly whether a magnet has a net moment or is an antiferromagnet in 4 of 7, gave moments to 7 of 18 that have no magnetic order, and made weak magnets' moments several times too large. Its competing phases and elements may have used any of our builds. Put on one zero, their energies agreed within 0.13 meV per atom in nine of ten, but about one magnetic run in fifty ended in another state."}, "notes": ["The moments are spins alone, and a site's is that within a sphere whose radius is about 0.4 of its atom's shortest bond.", "A label such as La2 counts that element's sites, in the structure's order.", "The values with spin–orbit coupling rest on a further run, with no atom moved and the spins started along c. All the others leave it out.", "The polarisation is averaged over about 0.1 eV."], "caution": "Some of these results are doubtful; see the notes after them.", "structure": {"cell": {"a": 3.83, "b": 12.618, "c": 13.251}, "sites": [["La", "4a", 0, 0, 0], ["La", "4c", 0, 0.4325, 0.25], ["La", "8f", 0, 0.2714, 0.6091], ["Pt", "4c", 0, 0.1061, 0.25], ["N", "8f", 0, 0.3651, 0.0557]], "relaxed_in": "r²SCAN", "starting_structure": "a calculated one from the Alexandria database"}, "values": {"magnetic_order": "ferromagnetic", "kind_of_order_is_decided_in_this_method": false, "net_moment_μB_per_formula_unit": 0.41, "magnetisation_T": 0.03, "site_moments_μB": {"La2": 0.04}, "spin_polarisation_at_fermi_level_percent": 8, "with_spin_orbit": {"net_spin_moment_μB_per_formula_unit": 0.35}, "without_it_on_the_same_k_points": {"net_spin_moment_μB_per_formula_unit": 0.36}, "list_of_orders": [{"order": "parallel spins", "energy_meV_per_magnetic_atom": 0}, {"order": "no moments", "energy_meV_per_magnetic_atom": 9.2}]}, "ground_state": {"method": "r²SCAN", "program": "dft", "energy_above_hull_meV_per_atom": 87}, "notes_on_the_results": {"notes": ["By their coarse meshes of k-points, the list's energies can be several meV off.", "The magnetic order is undecided, since a rougher run with opposed spins, which are slight within the atomic spheres, ended near or below parallel spins and wasn't followed up. The values are for the lowest of the other states. The pairs that N bridges at over 140° are La–N–La at 5.18 Å (170°). DFT often gives a metal weak moments that the real one lacks, so this one's may not be real.", "No state is clearly lower than this one, of those found from eight collinear starts. The list's distances and energies, per magnetic atom, are from rougher runs with fewer k-points, on the structure relaxed from parallel spins. With the two compared states relaxed and with the full k-points, the best other state lies 8.2 meV per magnetic atom higher. Most of the moment lies outside the spheres of the atoms that count as magnetic, so these energies aren't couplings between those atoms' spins. One rougher run, whose opposed spins are slight within the atomic spheres, ended 0.7 meV per magnetic atom above parallel spins, and isn't counted among the other states. So parallel spins may lead by less or not at all. The atoms that count as magnetic here are 3/4 of the La."]}}